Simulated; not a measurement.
{"formula": "CeAgTeS", "space_group": "R-3m", "property": "band gap", "method": {"name": "HSE06, without phonons or spin–orbit coupling", "program": "dft", "known_error": "We have no test on such magnets, and in our tests on 44 magnetic insulators of 3d metals HSE06 missed the measured gap by 0.7 eV on average."}, "notes": ["The least direct gap is taken within one spin.", "HSE06's band edges were sought on its k-mesh, at points where the ground state's bands lie at or near their edges, and where its own levels pointed to a narrower gap. So a place that symmetry doesn't fix is usually taken from those bands, and is only rough.", "Spin–orbit coupling, which is left out, splits a partly filled f shell, and may change this gap markedly.", "Coordinates of k are in the reciprocal axes of the conventional cell.", "The remaining notes are on the crystal's structure and ground state.", "r²SCAN leaves the 4f electron of trivalent Ce at the Fermi level, which can make an insulator a metal. A partly filled 4f shell has several states in r²SCAN, and a calculation can end in one that is up to 0.1 eV per atom above the lowest.", "r²SCAN+rVV10 can choose the wrong magnetic order, or give one to a crystal that really has none."], "caution": "The crystal's structure or ground state is in some doubt; see the notes after the results.", "structure": {"cell": {"a": 4.637, "c": 34.964}, "sites": [["Ag", "6c", 0, 0, 0.1922], ["Ce", "6c", 0, 0, 0.3856], ["Te", "6c", 0, 0, 0.1107], ["S", "6c", 0, 0, 0.3033]], "relaxed_in": "r²SCAN+rVV10", "starting_structure": "a calculated one from the Alexandria database"}, "values": {"band_gap_eV": 2.24, "gap_type": "indirect", "valence_top_at": "near k = (0.03, 0.03, 0.11)", "conduction_bottom_at": "near k = (0.33, 0.31, 0.22)", "least_direct_gap_eV": 2.64, "least_direct_gap_at": "near k = (0.14, 0, 1)", "band_gap_with_spin_orbit_eV": null}, "ground_state": {"method": "r²SCAN+rVV10", "program": "dft", "energy_above_hull_meV_per_atom": 12, "band_gap_eV": 0.49, "band_gap_with_spin_orbit_eV": 0.46, "magnetic_order": "ferromagnetic", "kind_of_order_is_decided_in_this_method": false}, "notes_on_the_results": {"notes": ["Both edges belong to the majority spin.", "HSE06 with spin–orbit coupling isn't set up here for magnets. The change that the coupling makes in r²SCAN+rVV10 would leave a gap of 2.21 eV, but what it does to this partly filled shell there needn't hold in HSE06.", "The remaining notes are on the crystal's structure and ground state.", "The magnetic order is undecided, since the lowest states are too close to rank with confidence."]}, "run_times": {"this_property": ["HSE06 single point with band energies, with its SCF unconverged, 2 runs (8 atoms, 49 k-points, bands at 6 k-points, spin-polarised): 56 s to 2.0 min each on 16 vCPUs (Intel Xeon).", "PBEsol+U single point, 3 runs (8 atoms, 16 k-points, spin-polarised): 14 to 72 s each on 4 vCPUs (Intel Xeon), summing to 1.7 min.", "PBEsol+U search for the lowest filling of the orbitals (8 atoms, 16 k-points, spin-polarised, light settings): 64 s on 4 vCPUs (Intel Xeon).", "HSE06 single point with band energies (8 atoms, 49 k-points, bands at 6 k-points, spin-polarised): 3.0 min on 16 vCPUs (Intel Xeon).", "Together these used 1.8 vCPU-hours."]}}